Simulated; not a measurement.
{"formula": "Cu2HgO4", "space_group": "I4_1/amd", "property": "lattice thermal conductivity", "of": {"temperature_K": 300}, "method": {"name": "the phonons' Boltzmann equation by relaxation times, with three-phonon and isotope scattering, and wave-like tunnelling between branches, on forces from r²SCAN", "program": "The DFT code and phono3py 4.13, with our own scripts for the force constants", "known_error": "In our tests near 300 K, some in PBEsol, crystals that were too anharmonic for this method or had imaginary modes came out at 0.3 to 4 times the measured value."}, "notes": ["The crystal is taken as perfectly ordered, and any mixing of its elements on one kind of site, as in a solid solution, would usually lower the conductivity, and greatly if their masses differ widely.", "Wavevectors q are in the reciprocal axes of the conventional cell.", "The values leave out spin–orbit coupling.", "The remaining notes are on the crystal's structure and ground state.", "r²SCAN binds monovalent Cu in oxides too weakly against divalent Cu and the metal, by about 0.1 eV for each Cu atom in our test against measurement. So it makes Cu₂O unstable against CuO and Cu, though the real one is stable.", "In our tests on oxides and fluorides of Cu or Ag that is beyond divalent, the gap in r²SCAN was typically 45 to 65% narrower than HSE06's, which may itself be too wide."], "caution": "Some of these results are doubtful; see the notes after them.", "values": {"conductivity_W_per_m_K": null}, "structure": {"origin_choice": 2, "cell": {"a": 5.452, "c": 11.724}, "sites": [["Cu", "8c", 0, 0, 0], ["Hg", "4b", 0, 0.25, 0.375], ["O", "16h", 0, 0.0283, 0.7651]], "relaxed_in": "r²SCAN", "starting_structure": "a guess, made by putting other elements into another crystal's structure, and relaxing or resizing it with learned potentials"}, "ground_state": {"method": "r²SCAN", "program": "dft", "energy_above_hull_meV_per_atom": 40, "magnetic_order": "none"}, "notes_on_the_results": {"notes": ["The conductivity isn't settled, since the fitted force constants give imaginary phonons, among them one of 7i cm⁻¹ at q = (1/6, 0, 0) (in the Brillouin zone of I4_1/amd), moving the atoms mostly perpendicular to c, with 49% of its kinetic energy on Cu, 26% on O and 25% on Hg, which may be the fit's error or a real instability.", "With the imaginary modes simply left out, phono3py gives 8.3 W/(m K) at 300 K, as a mean over directions, with principal values from 0.69 to 12. That is by relaxation times and tunnelling, and without four-phonon scattering. It may be far off, and counts as no value. In our test in DFT, five real crystals with modes of up to 110i cm⁻¹ came out at 0.3 to 1.9 times their measured conductivities.", "A separate calculation of its harmonic spectrum, by frozen waves, found no imaginary mode at its own wavevectors.", "The remaining notes are on the crystal's structure and ground state.", "Another structure of this formula, one built by analogy with a form of Cu₂CdO₄, in space group I4_1/a, lies 40 meV per atom below the crystal."]}, "run_times": {"this_property": ["Drawing of randomly displaced supercells: 1 s on 4 vCPUs (AMD EPYC).", "r²SCAN single point, 70 runs: from 13 s (42 atoms, 18 k-points) to 52 s (70 atoms, 24 k-points) on 16 vCPUs (AMD EPYC), summing to 27 min.", "r²SCAN single point, 6 runs (42 atoms): from 22 s (9 k-points) to 29 s (12 k-points) on 4 vCPUs (AMD EPYC), summing to 2.6 min.", "r²SCAN DFPT permittivity and Born charges with their ground state (14 atoms, 147 k-points, further k-points of its own for the field's response): 20 s on 16 vCPUs (AMD EPYC).", "phono3py, harmonic phonons, after a fit of force constants to given forces (14 atoms, 486 q-points): 39 s on 16 vCPUs (AMD EPYC).", "phono3py, phonon Boltzmann transport by relaxation times with three-phonon scattering, after a fit of force constants to given forces (14 atoms, 486 q-points): 98 s on 16 vCPUs (AMD EPYC).", "Together these used 8.0 vCPU-hours."]}}